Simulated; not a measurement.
{"formula": "Ac2SI2", "space_group": "R-3m", "property": "Bader charges", "method": {"name": "r²SCAN+rVV10, with Bader's analysis of the density", "program": "our DFT code", "known_error": "In our tests on over 100 crystals, our DFT code's and VASP's mean charges of an element differed by 0.01 e in the median, and by about 0.3 e at most, in perchlorates, where our DFT code's match a calculation with all the electrons."}, "notes": ["A Bader charge is not an oxidation state: in a salt it's usually smaller, and in an alloy it also counts how the atoms share the space.", "Our own script averages the atoms' charges, and gives any maximum of the density on a bond between two like atoms of a non-metal or metalloid to those atoms.", "Electrons between the atoms, as in an electride, count as an atom's unless the density has a maximum there.", "The values leave out spin–orbit coupling."], "caution": "The crystal's structure or ground state is in some doubt; see the notes after the results.", "values": {"mean_charges_e": {"Ac": 1.64, "S": -1.79, "I": -0.74}, "mean_basin_volumes_Å3": {"Ac": 27.9, "S": 29.8, "I": 49.6}}, "structure": {"cell": {"a": 4.428, "c": 32.747}, "sites": [["Ac", "6c", 0, 0, 0.3818], ["S", "3a", 0, 0, 0], ["I", "6c", 0, 0, 0.2179]], "relaxed_in": "r²SCAN+rVV10", "starting_structure": "a calculated one from the Alexandria database"}, "ground_state": {"method": "r²SCAN+rVV10", "program": "our DFT code", "energy_above_hull_meV_per_atom": 0, "magnetic_order": "none"}, "notes_on_the_results": {"notes": ["The remaining notes are on the crystal's structure and ground state.", "The crystal's relaxation moved far from the starting structure.", "The crystal's relaxation began in space group C2/m with 5 atoms in the primitive cell, and ended within 0.03 Å of the higher symmetry of space group R-3m."]}, "run_times": {"this_property": ["Our DFT code, r²SCAN+rVV10 single point with Bader charges (5 atoms, 484 k-points): 18 s on 16 vCPUs (Intel Xeon)."]}}